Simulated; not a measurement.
{"formula": "La2CuCdAs2O2", "space_group": "P-4m2", "property": "plasma frequency and Fermi velocity", "method": {"name": "r²SCAN", "program": "The DFT code and BoltzTraP2 26.3.1", "known_error": "In our tests on 28 metals, its plasma frequencies missed the measured ones by 13% in the median and were mostly too high, most of all in the magnets Fe and FeSn, at 1.7 and 2.6 times the measured."}, "notes": ["BoltzTraP2 interpolated the bands from 312 irreducible k-points. The sums over the Fermi surface are at 300 K, without spin–orbit coupling. The plasma frequency is Drude's, unscreened. All electrons are taken to have one mean free path λ, which isn't calculated. Correlations that make electrons heavier are left out.", "The remaining notes are on the crystal's structure and ground state.", "r²SCAN binds monovalent Cu in oxides too weakly against divalent Cu and the metal, by about 0.1 eV for each Cu atom in our test against measurement. So it makes Cu₂O unstable against CuO and Cu, though the real one is stable."], "values": {"plasma_frequency_eV": 2.46, "rms_fermi_velocity_1e5_m_per_s": 4.67, "resistivity_times_mean_free_path_1e-16_ohm_m2": 38.5, "lowest_plasma_frequency_eV": 0.58, "highest_plasma_frequency_eV": 2.98, "resistivity_times_mean_free_path_along_best_axis_1e-16_ohm_m2": 26.2, "resistivity_times_mean_free_path_along_worst_axis_1e-16_ohm_m2": 622}, "structure": {"cell": {"a": 4.096, "c": 9.344}, "sites": [["La", "2g", 0, 0.5, 0.3699], ["Cu", "1a", 0, 0, 0], ["Cd", "1b", 0.5, 0.5, 0], ["As", "2g", 0, 0.5, 0.8232], ["O", "1c", 0.5, 0.5, 0.5], ["O", "1d", 0, 0, 0.5]], "relaxed_in": "r²SCAN", "starting_structure": "a calculated one from the Open Quantum Materials Database"}, "ground_state": {"method": "r²SCAN", "program": "dft", "energy_above_hull_meV_per_atom": 36, "magnetic_order": "none"}, "notes_on_the_results": {"notes": ["The plasma frequency is 2.98 eV in the ab plane and 0.58 along c, with a root mean square of 2.46. On their own k-mesh, these sums have 0.21 states per eV and atom at the Fermi level.", "The resistivity times λ is 26.2 × 10⁻¹⁶ Ω m² in the ab plane and 622 along c, with a harmonic mean of 38.5."]}, "run_times": {"this_property": ["r²SCAN single point with band energies, 2 runs (8 atoms, 294 k-points): 35 s (bands at 60 k-points) and 59 s (bands at 135 k-points) on 4 vCPUs (Intel Xeon).", "r²SCAN single point with band energies, 3 runs (8 atoms, 294 k-points): from 13 s to 36 s (both of those: bands at 320 k-points) on 16 vCPUs, summing to 62 s.", "BoltzTraP2, band interpolation and Boltzmann transport, 3 runs (8 atoms, 3 bands): from 2 s (60 irreducible k-points) to 3 s (312 irreducible k-points) on 4 vCPUs (Intel Xeon), summing to 7 s.", "Together these used 23 vCPU-minutes."]}}